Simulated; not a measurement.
{"title": "Selective deposition: the packing of a layer of MeSH [methanethiol] on bare TiN(100)", "series": [{"series": "Selective deposition: a layer of MeSH [methanethiol] on each surface", "what_changes": "the surface"}, {"series": "Selective deposition: a layer of each inhibitor on bare TiN(100)", "what_changes": "the inhibitor"}], "layer": "a layer of CH₃S from MeSH, held by S–Ti bonds", "equation": "MeSH → CH₃S* + ½ H₂", "notation": "A star marks what is bound to the surface.", "method": {"slab": "The slab was cut from the bulk crystal, with 4 atomic layers. The lowest 2 are held at the bulk's places. Its pattern was then repeated in a wider cell. For this record DFT relaxed all but the 80 held atoms of the slab's 160 (Ti₈₀N₈₀), in a periodic cell of 13.36 by 13.36 Å at 90° (1.78 nm²) that is 22.5 Å high.", "dft": "Plane-wave PAW DFT, with a cutoff of 510 eV (around which the plane waves fade out), a 2×2 mesh of k-points shifted from Γ by 0.5 and 0.5 of a step, Gaussian smearing of 0.2 eV and a dipole correction. Each gas is one molecule in a box, at the same cutoff. Structures were converged on r²SCAN+rVV10's own forces, nearly always to 0.04 eV/Å, and to 0.1 unless a doubt says otherwise, by our optimiser, in which a learned potential only chooses the next point. Each energy is then a single point with a search for lower electronic states, magnetic ones included. The values in optB88-vdW, rev-vdW-DF2 and RPBE are such single points on r²SCAN+rVV10's structures, and not those methods' own minima or saddles. RPBE has no dispersion term, so can put a state that dispersion binds, as it does a large adsorbed molecule, far too high.", "form": "Its form is the product of a first reaction on the clean face: scission of its S–H bond at the face's N. Our rule on r²SCAN+rVV10's rates picked it as the likeliest to last, of the forms that were calculated. The hydrogen that it leaves on the face is taken to go as H₂, with no barrier calculated. The fragment may well go on to lose more, which this layer leaves out.", "search": "Molecules were added one at a time, from 1173 starts in all, which the potential PET-MAD (PET-MAD-S 1.6, learned from r²SCAN without spin), with D3(BJ) added, relaxed and ranked. The molecules could change their sites, and evenly spaced starts were tried too. The best were also annealed from 450 K with a second learned potential. At each listed coverage DFT took a few steps from the best few of each search, and relaxed the lowest. A lower packing may exist."}, "known_errors": ["This method's transition states missed our check against measurements: r²SCAN+rVV10 put 18 of 19, mostly of small molecules on silicon and metals, lower against the gas than experiments do, and was off by 0.38 eV on average (76% of their mean size, or 3.7 decades in a rate at 250 °C), and rev-vdW-DF2 by 0.30 eV (59%). A second check judged r²SCAN+rVV10's mean errors by pass marks that we fixed beforehand. Its measurements are mostly of small molecules, and its desorptions mostly of weakly bound ones, near 200 K. The 55 free-energy barriers to desorption from metals were 22% off, mostly too high, which passes, but is no better than guessing one value for all (rev-vdW-DF2 was 30% off, mostly too low, and misses). Without Au and Ag r²SCAN+rVV10's error is 32%, which would miss. The 31 on bare oxides and graphite were 18% off, which passes (rev-vdW-DF2 was 29% off, and misses). The 20 prefactors of desorption were 1.5 decades off, mostly too high, which only just passes, but is no better than guessing one value for all. The 16 free-energy barriers to a first reaction on metals were 26% off, mostly too low, which misses (rev-vdW-DF2 was 26% off, mostly too low, and misses). The 14 free-energy barriers to a layer's decomposition on metals were 51% off, mostly too high, which misses, and is no better than guessing one value for all (rev-vdW-DF2 was 50% off, and misses). The worst was four times too high, in a perfect layer that left its fragments no free site, and 3 more layers gave no value. The 10 chances that a precursor reacts at a collision were 4.2 decades off, too high in 8, which misses, and is no better than guessing one value for all (rev-vdW-DF2 was 4.0 decades off, too high in 8, and misses). About half of those references are our estimates from the dose that saturates a face, whereas the calculation is for its best site. The 12 chances that H₂ or CH₄ reacts at a collision with a metal were 1.6 decades off, too high in 12, which passes (rev-vdW-DF2 was 1.0 decades off, too high in 10, and passes). The 43 full layers' densities were 27% off, which misses. On metals the outcome was right for 42 of 43 molecules that react on heating, and 18 of 27 that leave whole, which misses. Another 5 of its slowest cases hadn't ended. No rate was checked for a precursor of Mo, Ru or Hf, on a native oxide, or for any precursor on a layer.", "Of 30 random early layers that were searched again, twice as hard and from another seed, 28 (nine on conductors) were compared in r²SCAN+rVV10, as the other two had since been given another form. The full layer's count changed in 10 (36%), by one molecule in seven and by two in three, so its density is rough. At the same coverage the mean energy of adding moved by 0.05 eV on average (4% of its mean size), either way. The first molecule's moved by over 0.1 eV in five, and by 0.69 eV (32%) at most.", "Every molecule takes one form, that of the first on the clean face, and counts only if it lies about as close to the face as that. Later reactions, such as further bonds to the face or cross-links, are left out, as are the barriers to adding each molecule. The cell holds a whole number of molecules, so the density comes in steps of 0.56 per nm². A real layer has disorder and gaps that so small a cell can't show.", "Energies are electronic ones, extrapolated to no smearing, with no zero-point, thermal or entropy terms and no spin–orbit coupling. They hold for this slab and coverage, and the slab's size wasn't varied for this case.", "These are calculated steps on ideal slabs, and no forecast of whether or where a film grows, even where the methods agree. A rule that we built on such steps called 22 of 50 published cases of selective deposition rightly (44%), where always saying “no selectivity” gets 25."], "doubts": ["Some of these results are doubtful; see the notes after them."], "coverages": {"about": "An energy of adding is the equation's, for each molecule that was added since the row before, and is negative where that is favourable. Heights are those of each molecule's top atom above the clean face's four highest heavy atoms. The hidden share and the widest opening (a circle's diameter) are of the molecules' van der Waals spheres, seen from straight above. The spacing is the mean distance to the nearest molecule's foot. Charges are Bader's, for each molecule's largest fragment. All but the energies are r²SCAN+rVV10's.", "in_order": [{"molecules": 0, "per_nm2": 0.0, "dipole_e_Å": -0.25, "work_function_eV": 2.81}, {"molecules": 1, "per_nm2": 0.6, "energy_of_adding_eV": {"r²SCAN+rVV10": -1.33, "rev-vdW-DF2": -1.16, "optB88-vdW": -1.25, "RPBE": -0.53}, "bonds_to_the_face": {"S–Ti": {"for_each_molecule": 2.0, "mean_Å": 2.64}}, "heights_Å": [3.7], "spacing_Å": 13.4, "hidden_share": 0.1, "widest_opening_Å": 13.5, "charge_e": -0.61, "dipole_e_Å": -0.54, "work_function_eV": 3.1}, {"molecules": 2, "per_nm2": 1.1, "bonds_to_the_face": {"S–Ti": {"for_each_molecule": 2.0, "mean_Å": 2.64}}, "heights_Å": [3.7, 3.8], "spacing_Å": 6.5, "hidden_share": 0.2, "widest_opening_Å": 9.8, "charge_e": -0.6, "dipole_e_Å": -0.78, "work_function_eV": 3.33}, {"molecules": 4, "per_nm2": 2.2, "bonds_to_the_face": {"S–Ti": {"for_each_molecule": 1.5, "mean_Å": 2.55}}, "heights_Å": [3.9, 3.9, 4.0, 4.0], "spacing_Å": 4.8, "hidden_share": 0.4, "widest_opening_Å": 8.2, "charge_e": -0.56, "dipole_e_Å": -1.33, "work_function_eV": 3.88}, {"molecules": 5, "per_nm2": 2.8, "bonds_to_the_face": {"S–Ti": {"for_each_molecule": 2.0, "mean_Å": 2.6}}, "heights_Å": [3.7, 3.8, 3.9, 4.0, 4.0], "spacing_Å": 4.1, "hidden_share": 0.48, "widest_opening_Å": 7.5, "charge_e": -0.55, "dipole_e_Å": -1.06, "work_function_eV": 3.62}, {"molecules": 6, "per_nm2": 3.4, "bonds_to_the_face": {"S–Ti": {"for_each_molecule": 2.0, "mean_Å": 2.59}}, "heights_Å": [3.7, 3.8, 3.8, 3.9, 4.0, 4.0], "spacing_Å": 3.8, "hidden_share": 0.57, "widest_opening_Å": 7.0, "charge_e": -0.54, "dipole_e_Å": -1.07, "work_function_eV": 3.63}, {"molecules": 7, "per_nm2": 3.9, "bonds_to_the_face": {"S–Ti": {"for_each_molecule": 2.0, "mean_Å": 2.58}}, "heights_Å": [3.8, 3.8, 3.8, 3.8, 3.9, 3.9, 4.0], "spacing_Å": 3.6, "hidden_share": 0.67, "widest_opening_Å": 5.3, "charge_e": -0.53, "dipole_e_Å": -1.07, "work_function_eV": 3.63}, {"molecules": 9, "per_nm2": 5.0, "bonds_to_the_face": {"S–Ti": {"for_each_molecule": 2.0, "mean_Å": 2.56}}, "heights_Å": [3.8, 3.8, 3.9, 3.9, 4.0, 4.0, 4.0, 4.0, 4.1], "spacing_Å": 3.4, "hidden_share": 0.83, "widest_opening_Å": 2.0, "charge_e": -0.51, "dipole_e_Å": -1.03, "work_function_eV": 3.6}, {"molecules": 10, "per_nm2": 5.6, "bonds_to_the_face": {"S–Ti": {"for_each_molecule": 2.0, "mean_Å": 2.56}}, "heights_Å": [3.8, 3.8, 3.9, 3.9, 3.9, 3.9, 3.9, 4.0, 4.1, 4.1], "spacing_Å": 3.5, "hidden_share": 0.89, "widest_opening_Å": 1.1, "charge_e": -0.5, "dipole_e_Å": -1.04, "work_function_eV": 3.61}, {"molecules": 11, "per_nm2": 6.2, "is": "the full layer", "bonds_to_the_face": {"S–Ti": {"for_each_molecule": 1.9, "mean_Å": 2.56}}, "heights_Å": [3.7, 3.8, 3.9, 3.9, 4.0, 4.0, 4.0, 4.1, 4.1, 4.1, 4.7], "spacing_Å": 3.4, "hidden_share": 0.94, "widest_opening_Å": 0.9, "charge_e": -0.5, "dipole_e_Å": -1.06, "work_function_eV": 3.61}, {"molecules": 12, "per_nm2": 6.7, "is": "one more than the full layer", "bonds_to_the_face": {"S–Ti": {"for_each_molecule": 1.9, "mean_Å": 2.56}}, "heights_Å": [3.8, 3.9, 4.0, 4.0, 4.0, 4.1, 4.1, 4.1, 4.2, 4.4, 4.6, 4.7], "spacing_Å": 3.3, "hidden_share": 0.96, "widest_opening_Å": 0.7, "charge_e": -0.5, "dipole_e_Å": -1.03, "work_function_eV": 3.56}]}, "full_layer": {"criterion": "By our own criterion the layer is full once further molecules would each gain over 0.9 eV less than the first, on average. That is, roughly and within bounds of our own, how much more weakly a molecule could bind and still be taken up and stay at 200 °C.", "molecules": 11, "per_nm2": 6.2, "count_by_each_method_among_the_listed_coverages": {"r²SCAN+rVV10": 11, "rev-vdW-DF2": 11, "optB88-vdW": 11, "RPBE": 10}}, "values": [{"quantity": "the energy of adding the first molecule", "eV": {"r²SCAN+rVV10": -1.33, "rev-vdW-DF2": -1.16, "optB88-vdW": -1.25, "RPBE": -0.53}, "agreement": "The slab's 3 methods with dispersion agree on the sign, and span 0.17 eV, or 13% of r²SCAN+rVV10's value. RPBE, without dispersion, has the same sign as r²SCAN+rVV10."}, {"quantity": "the mean energy of adding a molecule, up to the full layer", "eV": {"r²SCAN+rVV10": -1.19, "rev-vdW-DF2": -1.05, "optB88-vdW": -1.17, "RPBE": -0.23}, "agreement": "The slab's 3 methods with dispersion agree on the sign, and span 0.14 eV, or 12% of r²SCAN+rVV10's value. RPBE, without dispersion, has the same sign as r²SCAN+rVV10."}], "notes": ["On a 3×3 mesh of k-points, r²SCAN+rVV10 moves the first molecule's energy by -0.04 eV (3%).", "On a 3×3 mesh of k-points, r²SCAN+rVV10 moves the full layer's mean energy by -0.02 eV (1%).", "optB88-vdW's values are less sure, since the program warned of the cell with 1 molecule, the cell with 2 molecules, the cell with 4 molecules, the cell with 5 molecules, the cell with 6 molecules, the cell with 7 molecules, the cell with 9 molecules, the cell with 10 molecules, the cell with 11 molecules, the cell with 12 molecules and the layer with a hole (density in vacuum).", "rev-vdW-DF2's values are less sure, since the program warned of the cell with 1 molecule, the cell with 2 molecules, the cell with 4 molecules, the cell with 5 molecules, the cell with 6 molecules, the cell with 7 molecules, the cell with 9 molecules, the cell with 10 molecules, the cell with 11 molecules, the cell with 12 molecules and the layer with a hole (density in vacuum).", "RPBE's values are less sure, since the program warned of the cell with 1 molecule, the cell with 2 molecules, the cell with 4 molecules, the cell with 5 molecules, the cell with 6 molecules, the cell with 7 molecules, the cell with 9 molecules, the cell with 10 molecules, the cell with 11 molecules, the cell with 12 molecules and the layer with a hole (density in vacuum)."], "structure": {"about": "The full layer as r²SCAN+rVV10 relaxed it, in Å, without the hydrogens on carbon. The vacuum lies along +z.", "cell_in_the_plane": [[13.36, 0.0], [0.0, 13.36]], "molecules": ["C 6.87 2.22 15.65; S 6.32 3.54 14.54", "C 10.23 9.31 15.42; S 11.60 10.21 14.68", "C 6.13 10.89 15.68; S 6.77 9.68 14.50", "C 2.61 -0.56 15.81; S 3.79 0.04 14.58", "C 8.86 5.63 15.69; S 9.52 4.33 14.62", "C 1.21 8.92 15.84; S 2.33 9.61 14.60", "C 2.95 3.21 15.78; S 1.70 2.66 14.60", "C 12.77 5.21 15.72; S 12.09 6.42 14.56", "C 4.56 6.90 15.63; S 3.19 6.34 14.58", "C -1.42 1.52 15.03; S -0.80 -0.15 14.68", "C 9.80 12.80 16.45; S 9.18 12.78 14.73"], "atoms_of_the_face_that_they_are_bonded_to": "Ti 0.00 -0.04 12.35; Ti 2.69 1.34 12.71; Ti 12.00 9.39 12.37; Ti 1.39 10.61 12.39; Ti 3.99 12.10 12.36; Ti -0.03 6.66 12.36; Ti 2.70 8.01 12.70; Ti 5.38 9.40 12.36; Ti 8.01 10.70 12.38; Ti 10.76 12.02 13.00; Ti 1.37 3.94 12.36; Ti 3.97 5.40 12.36; Ti 5.37 2.73 12.35; Ti 8.02 3.99 12.64; Ti 10.70 5.35 12.66"}, "notes_on_the_results": {"doubts": ["The program warned of the cell with 1 molecule (density in vacuum).", "The program warned of the cell with 2 molecules (density in vacuum).", "The program warned of the cell with 4 molecules (density in vacuum).", "The program warned of the cell with 5 molecules (density in vacuum).", "The program warned of the cell with 6 molecules (density in vacuum).", "The program warned of the cell with 7 molecules (density in vacuum).", "The program warned of the cell with 9 molecules (density in vacuum).", "The program warned of the cell with 10 molecules (density in vacuum).", "The program warned of the cell with 11 molecules (density in vacuum).", "The program warned of the cell with 12 molecules (density in vacuum).", "The program warned of the layer with a hole (density in vacuum)."]}, "run_times": ["search for a layer's packing with the learned potential PET-MAD and D3(BJ), 15 runs (165 to 235 atoms): 208 to 1,244 s each on 32 vCPUs (AMD EPYC, Intel Xeon).", "r²SCAN+rVV10 relaxation, with the learned potential PET-MAD choosing the steps, 3 runs (160 to 210 atoms): 98 to 1,123 s each on 16 vCPUs (AMD EPYC, Intel Xeon).", "r²SCAN+rVV10 single point, with a search for lower electronic states, 15 runs (160 to 230 atoms): 687 to 4,805 s each on 16 vCPUs (AMD EPYC, Intel Xeon).", "anneals by molecular dynamics, and relaxations with a learned potential, and not DFT, 12 runs (165 to 230 atoms): 111 to 272 s each on one shared H100.", "r²SCAN+rVV10 start of a relaxation, with the learned potential PET-MAD choosing the steps, 60 runs (165 to 230 atoms): 112 to 843 s each on 16 vCPUs (AMD EPYC, Intel Xeon).", "r²SCAN+rVV10 relaxation of a molecule in the DFT code, with the learned potential PET-MAD choosing the steps, 2 runs (2 to 6 atoms): 13 to 22 s each on 8 vCPUs (AMD EPYC).", "r²SCAN+rVV10 single point of a molecule in the DFT code, with a search for lower electronic states, 2 runs (2 to 6 atoms): 14 to 26 s each on 8 vCPUs (AMD EPYC).", "search for a layer's weakest molecule with the learned potential PET-MAD and D3(BJ) (215 atoms): 171 s on 16 vCPUs (AMD EPYC).", "rev-vdW-DF2 single point, with a search for lower electronic states, 12 runs (160 to 220 atoms): 220 to 1,224 s each on 16 vCPUs (AMD EPYC, Intel Xeon).", "optB88-vdW single point, with a search for lower electronic states, 12 runs (160 to 220 atoms): 364 to 1,265 s each on 16 vCPUs (AMD EPYC, Intel Xeon).", "RPBE single point, with a search for lower electronic states, 12 runs (160 to 220 atoms): 265 to 1,189 s each on 16 vCPUs (AMD EPYC, Intel Xeon).", "rev-vdW-DF2 single point of a molecule in the DFT code, with a search for lower electronic states, 2 runs (2 to 6 atoms): 14 to 19 s each on 8 vCPUs (AMD EPYC).", "optB88-vdW single point of a molecule in the DFT code, with a search for lower electronic states, 2 runs (2 to 6 atoms): 14 to 21 s each on 8 vCPUs (AMD EPYC).", "RPBE single point of a molecule in the DFT code, with a search for lower electronic states, 2 runs (2 to 6 atoms): 7 to 10 s each on 8 vCPUs (AMD EPYC).", "r²SCAN+rVV10 single point, with a search for lower electronic states, 3 runs (160 to 215 atoms): 695 to 851 s each on 32 vCPUs (AMD EPYC, Intel Xeon)."]}